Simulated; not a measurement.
{"property": "capture of carriers at a defect's level", "host": "monoclinic HfO₂", "formula": "HfO2", "space_group": "P2_1/c", "defect": "Sc on a site of Hf next to an interstitial H", "symbol": "Sc_Hf–H_i", "level": "(-1/-2)", "series": ["Capture at the levels of Sc_Hf–H_i in monoclinic HfO₂", "Capture at the (-1/-2) level of Sc_Hf in monoclinic HfO₂, alone and with a neighbouring defect", "Capture at the (-1/-2) level of H_i in monoclinic HfO₂, alone and with a neighbouring defect"], "method": "Every value is calculated by DFT, and not measured, in our plane-wave PAW DFT code. Each is under its method's name: the screened hybrid HSE06; DD-r²SCAN, which is r²SCAN with a share of 1/ε∞ = 0.22 of unscreened exact exchange; the middle-range hybrid HISS; or plain r²SCAN, whose gap is too narrow. The cell has 144 sites, on r²SCAN's lattice, with one mean-value k-point and smooth cutoffs centred on 510 eV (HSE06 and HISS) and 540 eV (DD-r²SCAN and r²SCAN). Each charge's start came from a search of many sites, shapes and spins in r²SCAN and HSE06, on an earlier build. HSE06 relaxed those starts. To find two states that a downhill path joins, one charge's structure is then given the other charge and relaxed. Each method relaxed both states at those spins, and followed each along the line through the minima, with closed shells kept unpolarised. Lower electronic states were searched for at both minima's structures, and not at the other points. The points take a looser SCF tolerance than the default, which moved a test's energy by under 0.2 meV. Where the carrier leaves its orbital on the defect, the difference of the two curves is extended as a straight line. Levels have Kumagai and Oba's correction (Phys. Rev. B 89, 195205), and count from that method's own band edges. The ions beyond the cell are added, as a second vibration that a point charge displaces, to the relaxation energies, Huang–Rhys factors, light, barriers and cross-sections. Cross-sections follow Alkauskas, Yan and Van de Walle (Phys. Rev. B 90, 075202), on each method's anharmonic curves. All take HSE06's electron–phonon coupling with the bands within 26 meV of the edge, uncorrected for the cell's charge, and a point charge's Sommerfeld factor at HSE06's harmonic mean mass. That analysis is by our own code. There is no spin–orbit coupling, dispersion term, vibrational entropy or narrowing of the gap by vibrations.", "lab_check": {"result": "This kind missed most of the marks that were set before it was compared with measurements. Only its levels passed. The figures are HSE06's, mostly for Si, Ge and GaN, and no gate oxide or silicon nitride was checked.", "levels": "Passed in HSE06 and DD-r²SCAN, and missed in the other two. 55 of 57 were found, and missed by 0.13 eV on average (10% of the gap), and by up to 0.67. DD-r²SCAN's missed by 0.13, HISS's by 0.18 and r²SCAN's by 0.28. Differences within a host missed by 0.14 eV, which is 90% of their mean size, though those over 0.2 eV had the right sign in 93% of pairs. The only three in oxides (Ga₂O₃ and ZnO) were all about 0.4 eV too shallow (34 to 71% of their depth). HSE06's gaps of GaN and AlN are 8% too narrow, and the other hybrids' 5 to 16% too wide. Oxides' gaps may be further off.", "relaxation_energies": "Missed. 20 were too large by 0.17 eV on average (53% of the measured mean), as an offset and not a factor, and the other hybrids' were larger still. In GaN about 0.07 eV of that comes from how the measured ones are defined. Changes within a host were good to 28%, and those over 0.1 eV had the right sign in 96% of pairs. Ten phonon energies were 37% too low, largely as they leave out the ions beyond the cell.", "light": "Missed. All 16 energies were too low, by 0.45 eV on average (17%; DD-r²SCAN's missed by 12% and HISS's by 11%) and by up to 1.3 in ZnO, though changes over 0.2 eV within a host all had the right sign. Ten widths in GaN were within 11% on average, but their order was unreliable.", "cross_sections": "Missed badly. 30 of 44 got a value. The 16 that release under three times their relaxation energy were off by a median factor of 10, and by up to 10⁵. The other 14 were off by a median factor of about 6,000, and by up to 10¹⁰ or more, nearly all too low, as were all 7 at attractive centres.", "barriers": "Missed. The cross-sections' own had a value for only 11, which missed by 0.02 eV on average, or as much as their size. Of the 16 classical barriers on the curves, 8 were under 0.1 eV, and the rest were 0.12 to 2.3 eV. So a high barrier or a small cross-section here doesn't show that the real capture is slow."}, "known_error": "A random sample, of 69 levels of 25 defects, was repeated in HSE06 in a cell about twice as large, at one k-point. In gaps over 2 eV the levels moved by 0.3% of the gap on average, the relaxation energies by 1.5% of their mean and the barriers by 5% of theirs. In narrower gaps those were 1.3%, 7% and 27%, the last mostly in a few cases. Cross-sections typically moved under twofold, but at worst by over 10⁵ (in Ge). By the later, fuller set of those repeats, about one in nine distances between the minima, and one in seven Huang–Rhys factors, moved by 10% or more. Searching 26 crossings in all coordinates changed their barriers by about 20% of their mean, and lowered 5 by over 0.1 eV. In a small cell, VASP's HSE06 repeated 172 sums of the two relaxation energies to 0.3% of their mean in the wider gaps, and to 0.5% in the narrower. In one more it ended in another electronic state, and was 55% higher. A barrier that rests on an extended curve is rough. Searching 61 defects again, with three times the random moves, found a lower state at 7 of their 183 stable charges (4%).", "definitions": "Q is the mass-weighted distance along the straight line from the higher charge's minimum (x = 0) to the lower's (x = 1). A charge's relaxation energy is its energy at the other's structure above its own minimum. Its phonon energy is from the cell's curvature along Q about that minimum, and its Huang–Rhys factor counts the phonons in its relaxation. A barrier on the curves is the least classical energy at which the two states meet, with the carrier at its band's edge. Tunnelling or a crossing off the line can make a real activation energy far lower, and a repulsive centre's field adds to it. Marcus's is (released − λ)²/4λ, for the mean relaxation energy λ, where the two are within twofold. A capture is inverted if it releases more than the final charge's relaxation energy. Light's energies are vertical ones, between the level and that band's edge. They're given where they lie in the gap and both charges keep the carrier on the defect, and don't show that it glows. A width is at half height, for a Gaussian. It takes one vibration along the line for all those in the cell, and so is narrower than they would give wherever soft and stiff ones both take part. A cross-section is for direct capture by many phonons alone, into one final structure, and is the coefficient over √(3kT/m), with the density-of-states mass. It leaves out capture through excited or hydrogen-like states, other vibrations, Auger capture and light, so a real one can be far larger. The carrier is taken to be in its band, though many oxides trap holes by themselves. A host's atom between the sites, with an empty site beside it, has sometimes just swung aside by about 1 Å, with its bonds whole. A small v is a vacancy.", "notes_with_values_in_HSE06_unless_they_name_another_method": ["In this host HSE06 traps a hole with no defect, about 0.11 eV from its band's edge. So a defect binds one only by as much as its level is deeper than that.", "Some of these results are doubtful; see the notes after them."], "band_gap_eV": {"HSE06": 5.72, "DD-r²SCAN": 6.58, "HISS": 6.58, "r²SCAN": 4.59}, "level_above_valence_band_eV": {"HSE06": 3.07, "DD-r²SCAN": 3.45, "HISS": 3.61, "r²SCAN": 2.28}, "distance_between_the_minima_u½Å": {"HSE06": 4.47, "DD-r²SCAN": 4.43, "HISS": 4.48, "r²SCAN": 4.54}, "longest_move_of_an_atom_Å": {"HSE06": 0.95, "DD-r²SCAN": 0.92, "HISS": 0.96, "r²SCAN": 0.91}, "part_of_each_relaxation_energy_from_ions_beyond_the_cell_eV": 0.28, "states": [{"charge": -1, "net_spin_μB": 1, "structure_in_HSE06": "One H lies between the sites, with 1 O at 0.99 Å. One Sc lies on a 7-fold site of Hf, with 7 O at 2.09 to 2.23 Å and 1 H at 2.37 Å. Those two atoms are 2.37 Å apart.", "relaxation_energy_eV": {"HSE06": 1.82, "DD-r²SCAN": 1.81, "HISS": 1.97, "r²SCAN": 1.57}, "phonon_energy_meV": {"HSE06": 97, "DD-r²SCAN": 100, "HISS": 102, "r²SCAN": 91}, "Huang_Rhys_factor": {"HSE06": 19.0, "DD-r²SCAN": 19.0, "HISS": 20.0, "r²SCAN": 18.0}}, {"charge": -2, "net_spin_μB": 0, "structure_in_HSE06": "One H lies between the sites, with 2 Hf at 1.99 Å and 4 O at 2.16 to 2.25 Å. One Sc lies on a 7-fold site of Hf, with 7 O at 2.04 to 2.35 Å. Those two atoms are 3.04 Å apart.", "relaxation_is_a_rough_one_from_an_extended_curve_in": "HSE06 and r²SCAN", "relaxation_energy_eV": {"HSE06": 3.28, "DD-r²SCAN": 3.39, "HISS": 3.52, "r²SCAN": 3.03}, "phonon_energy_meV": {"HSE06": 53, "DD-r²SCAN": 54, "HISS": 55, "r²SCAN": 52}, "Huang_Rhys_factor": {"HSE06": 60.0, "DD-r²SCAN": 61.0, "HISS": 62.0, "r²SCAN": 57.0}}], "electron_capture": {"reaction": "Sc_Hf–H_i(-1) + e⁻ → Sc_Hf–H_i(-2)", "centre": "repulsive", "energy_released_eV": {"HSE06": 2.65, "DD-r²SCAN": 3.13, "HISS": 2.97, "r²SCAN": 2.31}, "barrier_rests_on_an_extended_curve_in": "HSE06, DD-r²SCAN and HISS", "barrier_on_the_curves_eV": {"DD-r²SCAN": 0.06}, "Marcus's_barrier_eV": {"HSE06": 0.0, "DD-r²SCAN": 0.03, "HISS": 0.0, "r²SCAN": 0.0}, "absorbed_light_that_frees_the_carrier_eV": {"HSE06": 4.47, "DD-r²SCAN": 4.94, "HISS": 4.94, "r²SCAN": 3.88}, "direct_multiphonon_cross_section_at_300_K_cm²": {"HSE06": 4.5e-19, "DD-r²SCAN": 3.2e-16, "HISS": 4.6e-19, "r²SCAN": 7.4e-20}, "its_range_among_the_hybrids_in_decades": 2.9, "in_HSE06": {"coupling_eV_per_u½Å": 0.047, "coupling_taken_at": "Sc_Hf–H_i(-2)", "Sommerfeld_factor_at_300_K": 0.009, "coefficient_at_300_K_cm³_per_s": 4.2e-12, "cross_section_cm²": {"150 K": 1.1e-21, "450 K": 8.7e-18}, "its_activation_energy_near_300_K_eV": 0.21}}, "hole_capture": {"reaction": "Sc_Hf–H_i(-2) + h⁺ → Sc_Hf–H_i(-1)", "centre": "attractive", "energy_released_eV": {"HSE06": 3.07, "DD-r²SCAN": 3.45, "HISS": 3.61, "r²SCAN": 2.28}, "Marcus's_barrier_eV": {"HSE06": 0.03, "DD-r²SCAN": 0.07, "HISS": 0.07, "r²SCAN": 0.0}, "emitted_light_eV": {"HSE06": 1.25, "DD-r²SCAN": 1.64, "HISS": 1.63, "r²SCAN": 0.71}, "its_width_at_0_K_eV": {"HSE06": 0.51, "DD-r²SCAN": 0.52, "HISS": 0.54, "r²SCAN": 0.48}, "doubts_on_the_cross_section": "In HSE06 and r²SCAN the curves cross close to the minimum at which the coupling was taken, where a coupling that is linear in the move vanishes, so the cross-section may be off tenfold or more, mostly by being too small. An attractive centre often captures much faster through its hydrogen-like states.", "direct_multiphonon_cross_section_at_300_K_cm²": {"HSE06": 9.1e-19, "DD-r²SCAN": 1.8e-21, "HISS": 3e-21, "r²SCAN": 5.9e-16}, "its_range_among_the_hybrids_in_decades": 2.7, "in_HSE06": {"coupling_eV_per_u½Å": 0.051, "coupling_taken_at": "Sc_Hf–H_i(-2)", "Sommerfeld_factor_at_300_K": 30.0, "coefficient_at_300_K_cm³_per_s": 6e-12, "cross_section_cm²": {"150 K": 7.9e-19, "450 K": 2e-18}, "its_activation_energy_near_300_K_eV": 0.03}}, "agreement_between_methods": {"the_level_lies": {"in the gap's upper half": "HSE06, DD-r²SCAN and HISS", "in the gap's lower half": "r²SCAN"}, "the_lower_barrier_on_the_curves_is": {"the electron's": "HSE06, DD-r²SCAN and HISS", "neither, within 0.05 eV or both too high": "r²SCAN"}, "the_electron's_capture_is": {"not inverted": "HSE06, DD-r²SCAN, HISS and r²SCAN"}, "the_hole's_capture_is": {"inverted": "HSE06, DD-r²SCAN, HISS and r²SCAN"}, "range_of_λ_among_the_hybrids_as_percent_of_its_mean": 8}, "atoms_in_HSE06": {"orbital_that_takes_the_carrier": "By Löwdin's projections at x = 0.5 and one k-point, which can make like atoms differ, it has 26% on H1 (mostly s), 23% on O1 (mostly p), 12% on Hf3 (mostly d), 11% on Hf1 (mostly d) and 5% on Hf4 (mostly d), and 2% on the half of the atoms that is furthest from the defect.", "bonds_and_near_distances_that_change_most_Å_from_-1_to_-2": ["O1–H1 0.990 → 2.160", "Hf3–H1 2.925 → 1.990", "H1–Sc1 2.375 → 3.042", "Hf4–H1 2.942 → 2.503", "Hf1–H1 2.345 → 1.990", "O12–Hf1 2.182 → 2.370"], "columns": "atom | place at x = 0, in Å from the defect's middle | move to x = 1, in Å | moments at x = 0 and 1, in μB | Bader charges likewise", "nearest_atoms": ["H1 | -1.15 0.23 0.19 | -0.66 0.11 0.67 | 0.06 0.00 | 0.51 -0.53", "Sc1 | 1.15 -0.23 -0.19 | -0.16 0.08 -0.02 | 0.02 0.00 | 2.16 2.17", "O1 | -0.65 0.84 -0.41 | 0.14 0.30 -0.26 | 0.07 0.00 | -1.34 -1.34", "O2 | -0.17 -1.66 0.56 | 0.01 -0.03 0.00 | 0.00 0.00 | -1.37 -1.36", "O3 | 2.64 -1.33 -1.17 | -0.04 0.03 0.01 | 0.00 0.00 | -1.41 -1.41", "O4 | 1.68 1.29 1.27 | -0.02 0.03 0.01 | 0.00 0.00 | -1.41 -1.41", "O5 | 0.29 -0.84 -2.09 | -0.04 -0.03 0.02 | 0.00 0.00 | -1.36 -1.35", "O7 | 2.12 1.39 -1.37 | 0.04 0.02 -0.02 | 0.00 0.00 | -1.40 -1.40", "Hf1 | -1.98 2.42 0.35 | 0.13 -0.15 -0.01 | 0.24 0.00 | 2.60 2.69", "O8 | -2.49 -1.28 -1.14 | -0.03 -0.01 0.02 | 0.01 0.00 | -1.42 -1.41", "O9 | -1.19 1.82 2.21 | -0.03 0.12 0.11 | 0.03 0.00 | -1.38 -1.35", "Hf2 | -1.43 0.21 -2.38 | 0.03 0.07 0.06 | 0.01 0.00 | 2.76 2.76", "O10 | -2.98 1.37 -1.35 | -0.04 -0.04 0.02 | 0.02 0.00 | -1.42 -1.41", "Hf3 | -2.34 0.26 2.86 | 0.03 0.00 -0.08 | 0.15 0.00 | 2.67 2.69", "Hf4 | -4.05 -0.15 -0.13 | -0.01 -0.01 0.02 | 0.15 0.00 | 2.68 2.76", "O11 | -3.63 1.35 1.33 | -0.04 0.01 -0.03 | 0.06 0.00 | -1.46 -1.40", "O12 | -2.99 3.98 1.49 | -0.01 0.01 0.01 | 0.01 0.00 | -1.41 -1.41"]}, "curves_in_HSE06": {"columns": "x | Q in u½Å | the cell's energy in eV above its own minimum, of Sc_Hf–H_i(-1) | of Sc_Hf–H_i(-2). Brackets mark a point that the curve leaves out, as one charge's electrons are changing their state there or before it, and a dash one that wasn't obtained.", "points": ["-0.26 | -1.15 | 2.640 | (5.691)", "-0.21 | -0.93 | 1.524 | (4.566)", "-0.14 | -0.62 | 0.559 | (3.577)", "0.00 | 0.00 | 0.000 | (2.909)", "0.12 | 0.56 | 0.165 | 2.845", "0.25 | 1.12 | 0.340 | 2.616", "0.38 | 1.68 | 0.407 | 2.106", "0.50 | 2.23 | 0.472 | 1.470", "0.62 | 2.79 | 0.607 | 0.869", "0.75 | 3.35 | 0.834 | 0.398", "0.88 | 3.91 | 1.148 | 0.102", "1.00 | 4.47 | 1.540 | 0.000", "1.15 | 5.13 | 2.105 | 0.149", "1.29 | 5.78 | 2.816 | 0.616", "1.43 | 6.41 | 3.734 | 1.424", "1.58 | 7.04 | 4.955 | 2.630"]}, "host_crystal": {"primitive_cell_Å": ["5.1136 0.0000 -0.0068", "0.0000 5.1816 0.0000", "-0.8647 0.0000 5.2237"], "supercell_matrix": [[-1, 2, -1], [1, 2, 1], [2, -1, -1]], "nearest_image_Å": 12.4, "means_over_directions_in_r²SCAN": {"optical_permittivity": 4.55, "static_permittivity": 17.6, "mean_longitudinal_optical_phonon_meV": 83}, "masses_of_one_band_and_valley_in_HSE06": {"electron": {"density_of_states": 1.6, "harmonic_mean": 1.3}, "hole": {"density_of_states": 3.1, "harmonic_mean": 2.7}}}, "notes_on_the_results": {"notes_with_values_in_HSE06_unless_they_name_another_method": ["Sc_Hf–H_i(-1) is never the lowest charge (a negative U), by at least 1.33 eV: 0 and -2 are equal at 4.38 eV from the valence band's edge.", "In the search for starts this pair at -2 lay above its separated parts at every Fermi level, so there it isn't bound, and would last only while they can't move.", "When the lowest Sc_Hf–H_i(-2) was given a hole, it relaxed to a state 0.20 eV above the lowest Sc_Hf–H_i(-1).", "In HSE06, DD-r²SCAN, HISS and r²SCAN an atom moves by over 0.6 Å, so one straight vibration describes the change only roughly.", "In DD-r²SCAN and HISS the curves leave out one or more points at or between the minima, from where the energy or slope breaks from their trend, so barriers beyond that are less sure."]}, "run_times": ["HSE06 relaxation and search for lower electronic states in our DFT code, 4 runs (145 atoms): 27 to 35 s each on one H200.", "HSE06 in our DFT code: both charges' relaxations, the points of both curves, and the searches for lower electronic states (145 atoms): 337 s on one H200.", "HSE06 relaxation of the perfect supercell, and band edges in the primitive cell, in our DFT code (144 atoms): 19 s on one H200.", "HSE06 electron–phonon couplings with the band edges in our DFT code (145 atoms): 174 s on one H200.", "DD-r²SCAN in our DFT code: both charges' relaxations, the points of both curves, and the searches for lower electronic states (145 atoms): 334 s on one H200.", "DD-r²SCAN relaxation of the perfect supercell, and band edges in the primitive cell, in our DFT code (144 atoms): 17 s on one H200.", "HISS in our DFT code: both charges' relaxations, the points of both curves, and the searches for lower electronic states (145 atoms): 328 s on one H200.", "HISS relaxation of the perfect supercell, and band edges in the primitive cell, in our DFT code (144 atoms): 49 s on one H200.", "r²SCAN in our DFT code: both charges' relaxations, the points of both curves, and the searches for lower electronic states (145 atoms): 862 s on 32 vCPUs (AMD EPYC).", "r²SCAN relaxation of the perfect supercell, and band edges in the primitive cell, in our DFT code (144 atoms): 20 s on 32 vCPUs (AMD EPYC)."]}